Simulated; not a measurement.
{"film": "organosilicate glass (SiCOH) with CH₂ as a quarter of its bridges", "gas": "CO", "method": "Plane-wave PAW DFT in VASP 6.6.1, at Γ, in fixed periodic cells with one neutral molecule or atom of the gas. The learned potential PET-MAD-S 1.6, with D3, proposed the sites and paths, and chose the optimiser's steps. Any structure here was then relaxed on r²SCAN+rVV10's own forces, with a cutoff of 400 eV and VASP's standard PAW datasets for most non-metals. Those settings also gave the vibrations, and leave multiple bonds such as N₂'s about 1% too long. Energies are single points at those structures, with more accurate datasets and a cutoff of 600 eV, in r²SCAN+rVV10, rev-vdW-DF2, PBE0-D3(BJ) and r²SCAN. The last lacks long-range dispersion, and any of them may prefer another site or path than the first's. Spin is assumed to be absent. Energies have no zero-point or thermal term, unless they say so.", "cells": "The film is modelled by 5 periodic cells, with no surface, which were chosen from 12 for a low energy and a wide gap. Each was built from chosen groups, with no dangling bond, by Wooten, Winer and Weaire's bond switching on our own rough springs, at a chosen 1.75 g/cm³, so its chemistry is assumed, and a deposited film has more defects. The learned potential PET-MAD-S 1.6 then relaxed each, with or without a brief anneal, and kept whichever of 50 or more local disturbances lowered it, and r²SCAN+rVV10 relaxed it to zero stress. This case tried 5 of them, with their atoms relaxed again in VASP.", "check_against_measurements": "This case has no verdict of its own. r²SCAN+rVV10's medians, with zero-point energy, were compared with measurements by marks that were set beforehand. For He, Ne, H₂, O₂, Ar and N₂ in plain, melt-quenched amorphous SiO₂ they're 0.07 eV from silica glass's heats of solution on average, and five bind too strongly. That passes the mark of 0.1 eV, but is 64% of their mean size, so it shows little more than that they're small. SiO₂ of ordinary density that was built by bond switching does the same.", "known_errors": "These are in r²SCAN+rVV10, with percentages of the values' mean size. A case's cells scatter by 0.12 eV (33%) on average, as a standard deviation, so a median of five is itself rough. In cells of 22 films, nearly all of light elements, eight k-points, relaxing at the final settings, or single points in a second code (our DFT code) each moved the value by at most 0.006 eV (under 2%) on average, as did eight copies of the cell with one molecule, in the learned potential. A harder search from another seed found a site more than 0.05 eV lower in 1 of 30 cells, by 0.38 eV (57% of that one).", "film_alone": {"atoms_in_a_cell": {"Si": 32, "C": 16, "O": 48, "H": 32}, "density_g_per_cm3": 1.84, "median_gap_at_Γ_eV": {"r²SCAN+rVV10": 5.43, "rev-vdW-DF2": 4.61, "PBE0-D3(BJ)": 7.08, "r²SCAN": 5.59}}, "definitions": "A cell's energy of solution is that of moving one molecule or atom from the vacuum to the lowest site found in that cell, and is negative where it binds. The gas has to stay whole, with no new covalent bond, though it may bind to a metal's ion, and H₂O, NH₃, HF and H₂ to any cation. The potential relaxed it from dozens of starts in each cell, and r²SCAN+rVV10 from the lowest few of those. A real film also has rare sites that cells so small lack, which could hold the first of a gas more tightly. The gas's vibrations are harmonic, with the film held. One whose force constant is negative or under 0.05 eV/Å² is listed as soft, and is raised to that wherever it's used. The film's strain energy is that of its atoms as they stand, with the gas taken away, minus the relaxed film's. Two of the film's atoms count as bonded up to 0.33 Å beyond their covalent radii's sum, but not a metal to a metal, Si or Ge, nor two cations that only share an edge. A bond is listed as broken or made only if their distance also changes by more than 0.5 Å.", "cells_with_a_value": 5, "free_gas_in_r²SCAN+rVV10": {"bonds_Å": [1.135], "wavenumbers_per_cm": [2190]}, "median_energy_of_solution_eV": {"r²SCAN+rVV10": -0.3, "rev-vdW-DF2": -0.29, "PBE0-D3(BJ)": -0.32, "r²SCAN": -0.1}, "methods_with_dispersion_agree": {"on_the_sign": true, "spread_eV": 0.03, "as_a_percent_of_r²SCAN+rVV10's": 10}, "r²SCAN+rVV10's_median_with_the_gas's_zero-point_energy_eV": -0.27, "by_cell": {"cell 1": {"energy_above_the_free_gas_eV": {"r²SCAN+rVV10": -0.32, "rev-vdW-DF2": -0.31, "PBE0-D3(BJ)": -0.34, "r²SCAN": -0.1}, "r²SCAN+rVV10": {"zero-point_energy_above_the_free_gas's_eV": 0.02, "gas's_wavenumbers_per_cm": ["soft", 50, 80, 90, 110, 2190], "gas's_bonds_Å": [1.136], "nearest_contacts_Å": "O···H 2.58, O···H 2.64, C···H 2.65, C···H 2.95, C···H 3.01, C···H 3.27", "gas's_Bader_charge": -0.01, "from_its_centre_to_the_untouched_film's_nearest_atom_Å": 2.88, "film's_largest_move_Å": "H 0.12", "film's_strain_energy_eV": 0.01, "film's_bonds_changed": "none", "gas's_atoms_from_its_centre_Å": "O 0.14 0.05 -0.46; C -0.19 -0.07 0.62", "film's_atoms_within_4_Å_of_that_centre": "H 2.49 0.51 -1.42; H -0.70 -0.90 -2.78; H -2.34 0.93 1.81; O -1.34 -2.99 -0.47; H -0.10 1.98 2.83; H 2.87 -0.86 1.76; O 1.50 3.09 -0.60; O 2.44 1.94 1.59; H -0.39 -0.92 3.43; C 3.36 0.97 -0.94; H -2.90 -1.64 1.55; Si 2.80 2.41 0.08; O -2.77 2.36 -0.89; O 0.04 -3.34 1.75; H 3.76 0.21 -0.25; Si -0.61 -3.22 -1.91; C -1.04 -1.88 -3.12; H 1.58 -3.38 -0.74; H 1.73 -2.57 -2.30; Si -1.43 -3.54 1.06; C -3.08 1.74 1.86"}}, "cell 2": {"energy_above_the_free_gas_eV": {"r²SCAN+rVV10": -0.3, "rev-vdW-DF2": -0.28, "PBE0-D3(BJ)": -0.32, "r²SCAN": -0.07}, "r²SCAN+rVV10": {"zero-point_energy_above_the_free_gas's_eV": 0.03, "gas's_wavenumbers_per_cm": [50, 60, 80, 90, 130, 2170], "gas's_bonds_Å": [1.137], "nearest_contacts_Å": "O···H 2.49, C···H 2.64, C···H 2.87, O···H 2.97, C···O 2.99, O···H 3.11", "gas's_Bader_charge": -0.01, "from_its_centre_to_the_untouched_film's_nearest_atom_Å": 2.76, "film's_largest_move_Å": "H 0.16", "film's_strain_energy_eV": 0.0, "film's_bonds_changed": "none", "gas's_atoms_from_its_centre_Å": "O -0.05 0.20 0.44; C 0.07 -0.27 -0.59", "film's_atoms_within_4_Å_of_that_centre": "H 1.18 1.70 2.01; H 0.61 -2.82 -0.14; H -1.85 -2.31 0.84; O 1.82 1.80 -1.85; H -1.47 -1.55 2.38; O -2.39 2.26 -0.22; H 1.75 -0.64 -2.89; O -3.15 0.01 -1.39; O 3.07 -1.82 0.14; C -1.70 -2.51 1.91; H -3.24 -0.01 1.60; O 3.57 0.76 -0.04; C 0.93 -3.60 0.57; H -0.62 3.57 -1.47; Si 3.19 2.06 -0.96; Si -3.30 1.62 -1.41; C 1.91 2.22 2.64"}}, "cell 3": {"energy_above_the_free_gas_eV": {"r²SCAN+rVV10": -0.28, "rev-vdW-DF2": -0.29, "PBE0-D3(BJ)": -0.3, "r²SCAN": -0.1}, "r²SCAN+rVV10": {"zero-point_energy_above_the_free_gas's_eV": 0.02, "gas's_wavenumbers_per_cm": ["soft", 30, 50, 60, 100, 2180], "gas's_bonds_Å": [1.136], "nearest_contacts_Å": "O···H 3.07, C···O 3.17, C···H 3.21, C···H 3.21, C···H 3.25, O···H 3.29", "gas's_Bader_charge": -0.01, "from_its_centre_to_the_untouched_film's_nearest_atom_Å": 3.26, "film's_largest_move_Å": "H 0.03", "film's_strain_energy_eV": 0.0, "film's_bonds_changed": "none", "gas's_atoms_from_its_centre_Å": "O 0.00 0.40 0.27; C 0.00 -0.54 -0.36", "film's_atoms_within_4_Å_of_that_centre": "O 3.15 -0.81 -0.09; H 2.28 0.59 2.31; H 2.12 1.09 -2.39; H 0.81 0.35 -3.34; H -1.27 -0.39 3.20; H -2.35 -1.37 2.24; O 3.08 1.85 -0.38; H -1.39 -2.00 -2.86; H 0.99 3.60 -0.45; H -0.70 -3.70 -0.67; Si 3.75 0.59 0.43; H -2.13 -3.19 0.21; C 1.89 0.58 -3.33; H 1.68 -3.55 -0.29; H -2.85 1.78 2.08"}}, "cell 4": {"energy_above_the_free_gas_eV": {"r²SCAN+rVV10": -0.27, "rev-vdW-DF2": -0.27, "PBE0-D3(BJ)": -0.29, "r²SCAN": -0.08}, "r²SCAN+rVV10": {"zero-point_energy_above_the_free_gas's_eV": 0.02, "gas's_wavenumbers_per_cm": [40, 50, 60, 80, 130, 2180], "gas's_bonds_Å": [1.137], "nearest_contacts_Å": "O···H 2.82, C···H 2.90, O···H 2.94, C···H 3.04, C···H 3.17, C···O 3.20", "gas's_Bader_charge": -0.01, "from_its_centre_to_the_untouched_film's_nearest_atom_Å": 2.8, "film's_largest_move_Å": "H 0.11", "film's_strain_energy_eV": 0.0, "film's_bonds_changed": "none", "gas's_atoms_from_its_centre_Å": "O 0.09 0.03 0.48; C -0.12 -0.05 -0.64", "film's_atoms_within_4_Å_of_that_centre": "H -2.69 -0.11 0.95; H 1.89 2.35 0.53; H 2.14 2.10 -1.21; O 2.36 -2.07 -0.80; H 1.32 -0.13 -3.16; O -2.68 1.84 -1.11; H -2.36 -0.48 -2.65; H 3.56 0.39 0.20; C 2.13 2.86 -0.41; O -0.57 3.41 -1.29; O 0.35 -3.21 -2.08; C -3.69 0.32 1.10; Si -1.80 2.78 -2.11; H -1.56 1.94 3.11; Si 1.61 -3.48 -1.08"}}, "cell 5": {"energy_above_the_free_gas_eV": {"r²SCAN+rVV10": -0.3, "rev-vdW-DF2": -0.29, "PBE0-D3(BJ)": -0.32, "r²SCAN": -0.12}, "r²SCAN+rVV10": {"zero-point_energy_above_the_free_gas's_eV": 0.02, "gas's_wavenumbers_per_cm": ["soft", 40, 60, 70, 110, 2190], "gas's_bonds_Å": [1.136], "nearest_contacts_Å": "C···H 2.92, O···H 3.16, O···O 3.30, C···H 3.30, C···O 3.33, C···O 3.35", "gas's_Bader_charge": 0.0, "from_its_centre_to_the_untouched_film's_nearest_atom_Å": 3.36, "film's_largest_move_Å": "H 0.04", "film's_strain_energy_eV": 0.0, "film's_bonds_changed": "none", "gas's_atoms_from_its_centre_Å": "O -0.28 0.20 -0.34; C 0.37 -0.27 0.46", "film's_atoms_within_4_Å_of_that_centre": "O 1.99 -0.06 -2.73; O 1.34 -2.49 -1.94; O 3.15 1.15 -0.76; O 2.33 2.22 1.48; H 1.98 -1.79 2.36; H 0.13 1.32 3.35; H -1.81 2.50 -1.88; O 1.44 2.44 -2.29; Si 2.63 1.34 -2.28; O 0.13 -3.75 0.14; O 0.21 3.73 1.41"}}}, "run_times": ["r²SCAN+rVV10 relaxation and vibrations of the free gas, in VASP (2 atoms): 667 s on 16 vCPUs (AMD EPYC).", "single points in r²SCAN+rVV10, then rev-vdW-DF2, then r²SCAN, then PBE0-D3(BJ), in VASP, 16 runs (2 to 130 atoms): 187 to 1,658 s each on 16 vCPUs (AMD EPYC, Intel Xeon).", "r²SCAN+rVV10 relaxation of the film alone, in VASP, 8 runs (128 atoms): 177 to 1,052 s each on 16 vCPUs (AMD EPYC, Intel Xeon).", "the search for sites and paths with the learned potential PET-MAD-S 1.6, 5 runs (130 atoms): 2,998 to 6,616 s each on 16 vCPUs (AMD EPYC, Intel Xeon).", "r²SCAN+rVV10 relaxation of the gas at a site, in VASP, 20 runs (130 atoms): 283 to 701 s each on 16 vCPUs (AMD EPYC, Intel Xeon).", "r²SCAN+rVV10 search for the saddle at a top, in VASP, 16 runs (130 atoms): 418 to 1,039 s each on 16 vCPUs (AMD EPYC, Intel Xeon).", "r²SCAN+rVV10 relaxations from both sides of the highest top, in VASP, 5 runs (130 atoms): 1,125 to 2,490 s each on 16 vCPUs (AMD EPYC, Intel Xeon).", "single points in r²SCAN+rVV10, in VASP, 10 runs (128 atoms): 246 to 439 s each on 16 vCPUs (AMD EPYC, Intel Xeon).", "r²SCAN+rVV10 vibrations of the gas in the held film, in VASP, 10 runs (130 atoms): 664 to 1,049 s each on 16 vCPUs (AMD EPYC, Intel Xeon)."]}